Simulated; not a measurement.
{"formula": "Sr2RhTaO6", "space_group": "I4/m", "property": "point defect", "of": {"defect": "Sr on Rh's site"}, "method": {"name": "r²SCAN supercell at one k-point, searched from several starting structures in PBEsol, corrected for its size, and set against HSE06's band edges", "program": "VASP 6.6.1, with our DFT code for the band edges and the permittivity, and pydefect 0.10.1 for the correction"}, "notes": ["Charges from +1 to −1 were calculated, in a supercell of 60 atoms whose images lie 9.7 Å apart. There, at one mean-value k-point, away from Γ, VASP relaxed nine defect structures with PBEsol, and then, with r²SCAN, the best at each charge that the defect held. A relaxation stops, often at its first step in the second functional, once it is predicted to gain under 4 meV more in the first or 8 meV in the second, and that gain is counted. One that runs out of steps may have up to 50 meV left. The size correction (after Kumagai and Oba) uses a static permittivity of 18 to 21 by axis.", "Only the nearest neighbours are listed, so longer bonds may be left out. In such a compound of Rh and Ta, HSE06's gap may be too wide as well as too narrow, and the levels' depths err with it. The edges' error also passes into the formation energies of charged states, and of those with a shallow or localised carrier.", "The remaining notes are on the crystal's structure and ground state.", "In our tests on compounds of Rh, Ir, Pd, Pt or Au with oxygen or a halogen, the gap in r²SCAN was typically 30 to 50% narrower than HSE06's, which may itself be too wide."], "caution": "Some of these results are doubtful; see the notes after them.", "values": {"host_band_gap_eV": 3.02, "stable_charges": [-1], "further_charges_may_be_stable": true, "transition_levels": [], "formation_energy_with_fermi_level_at_valence_band_top_eV": {"-1": 3.0}, "formation_energy_with_fermi_level_in_mid_gap_eV": 1.49, "growth_for_these_energies": {"favours_the_defect": "most", "chemical_potentials_from_elements_at_0_K_eV": {"Sr": -5.06, "Rh": -1.23}, "in_equilibrium_with": ["O₂ gas at 1000 K and 1 bar", "solid Sr₅Ta₄O₁₅ from the Materials Project", "solid Sr₄RhTaO₈ (structure by analogy)"]}, "opposite_growth": {"chemical_potentials_from_elements_at_0_K_eV": {"Sr": -5.43, "Rh": 0.0}, "in_equilibrium_with": ["elemental Rh", "solid Rh₂O₃ from the Materials Project", "solid Sr₂Ta₂O₇ from the Materials Project"], "adds_to_formation_energy_eV": 1.61}}, "structure": {"cell": {"a": 5.593, "c": 8.001}, "sites": [["Sr", "4d", 0, 0.5, 0.25], ["Rh", "2a", 0, 0, 0], ["Ta", "2b", 0, 0, 0.5], ["O", "4e", 0, 0, 0.2534], ["O", "8h", 0.2157, 0.2913, 0]], "relaxed_in": "r²SCAN", "starting_structure": "a calculated one, made by putting other elements into a structure from the Materials Project or the Crystallography Open Database and relaxing it with the learned potential PET-OMat"}, "ground_state": {"method": "r²SCAN", "program": "our DFT code", "energy_above_hull_meV_per_atom": 0, "magnetic_order": "none"}, "notes_on_the_results": {"notes": ["Aligned by the mean electrostatic potential, HSE06's valence-band top lies 0.98 eV below r²SCAN's, and its conduction-band bottom 0.54 eV above r²SCAN's, whose gap is 1.50 eV with the supercell's settings. These values leave out spin–orbit coupling, which narrows the ground state's gap by 0.04 eV. Unless it is said below, a deep level stays put while those edges move, so its depth changes by that edge's shift.", "It isn't known whether the defect can turn positive.", "At a charge of −1, it has 6 O at 2.27 Å, where Rh had 6 O at 2.03 Å. At a charge of 0 the defect has the localised hole. 52% of its orbital is on one Rh. The Rh's 6 bonds to O, of 2.00 to 2.03 Å, shorten by between 0.01 and 0.05 Å.", "The following capture's numbers are only for information, and aren't settled, since the energy of one of its two charges isn't. At a charge of 0 the defect can capture an electron from the conduction-band bottom, which frees 2.78 eV. The atoms then move, by 1.0 amu^½ Å in mass-weighted distance, and give 0.46 eV to phonons, so the emission peaks at 2.32 eV. Of that relaxation, 0.27 eV is the correction for the cell's size, mostly for the ions' polarisation beyond it. The motion and its forces are only those within the cell. By the forces that set off that motion, the phonons' mean energy is 85 meV, and so the Huang–Rhys factor is 5.5. That makes the band 0.47 eV wide at half its height in the cold, and 0.48 eV at 300 K. The two states' parabolas cross 2.9 eV up, which is the classical barrier to capture without light. Any error in HSE06's gap passes into these energies.", "A hole traps itself beside it by 0.24 eV, and in the perfect crystal by 0.22 eV, so the defect hardly binds it, and the energy and levels at a charge of 0 aren't counted.", "These numbers aren't settled, and are only for information. With the Fermi level at the valence-band top, the formation energy came out at 2.77 eV at a charge of 0. A localised carrier's energy is from an orbital of the distorted cell without it, and moves with its band edge from r²SCAN to HSE06. Counted from the valence-band top, the runs put the level (0/−1) at 0.24 eV.", "O₂ is taken as no richer than at 1000 K and 1 bar, and all else is at 0 K. With the Fermi level less than 0.02 eV below the conduction-band bottom its energy is below zero, so it would form until it had pushed the Fermi level back.", "Another form of this crystal is 1 meV per atom lower, so this one may be unstable to a distortion that this supercell can't hold."], "on_the_method": {"known_error": "This sort of defect wasn't checked systematically, but donors' levels deeper than 0.1 eV were 0.4 eV from measured ones on average, and anion vacancies' 0.6 eV; formation energies were 0.5 eV off for Schottky and Frenkel pairs, nearly all in halides, and a like calculation of neutral oxygen vacancies was 0.8 eV off."}}, "run_times": {"this_property": ["Our DFT code, HSE06 single point with band energies (10 atoms, 4×4×4 k-mesh, bands at 3 k-points): 24 s on 16 vCPUs (AMD EPYC).", "Our DFT code, r²SCAN single point with band energies (10 atoms, 6×6×6 k-mesh, bands at 4 k-points): 12 s on 4 vCPUs (AMD EPYC).", "Our DFT code, r²SCAN DFPT Γ-point phonons, permittivity and Born charges with their ground state (10 atoms, 5×5×5 k-mesh, further k-points of its own for the field's response): 26 s on 16 vCPUs (AMD EPYC).", "pydefect, finite-size charge corrections, 11 runs: 2 to 3 s each on 4 vCPUs (AMD EPYC), summing to 23 s.", "Its runs, timed or not, include those on the perfect crystal, and any on an element, but not those behind its hull of competing phases."]}}